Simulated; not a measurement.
{"formula": "BaPbHgO2I2", "space_group": "Cm", "property": "relaxed structure and formation energy", "method": {"name": "r²SCAN+rVV10", "program": "dft"}, "notes": ["A learned potential took the relaxation's first steps, and DFT finished it. No distortion of lower symmetry was looked for, except any that an order of spins or orbitals brings, so the crystal may be unstable against one.", "The values with spin–orbit coupling rest on a further run, with no atom moved. All the others leave it out. In our tests on four compounds of Pb, formation energies lay 0.12 eV per atom below measured enthalpies on average without the coupling, and 0.03 below with it.", "The hull is built from a list of measured and predicted phases of these elements, in the same method. Most of those were relaxed by a learned potential and then loosely by DFT, which in a few left the potential's cell as it was.", "Without spin–orbit coupling, which lowers free atoms of Tl, Pb, Bi and Po, the cohesive energy is too high.", "A label such as O1 counts that element's sites, in the structure's order.", "Our list of phases has no other structure of this formula, so none was compared.", "The gap in r²SCAN+rVV10 is typically 20 to 30% too narrow, by our tests.", "With spin–orbit coupling a gap in r²SCAN+rVV10 is usually too narrow, so it needn't be nearer the real one than the gap without."], "values": {"formation_energy_eV_per_atom": -1.479, "energy_above_hull_meV_per_atom": 1, "cohesive_energy_eV_per_atom": 3.58, "band_gap_eV": 2.8, "gap_is_direct": false, "least_direct_gap_eV": 2.85, "density_g_per_cm3": 7.24, "volume_Å3_per_atom": 27.21, "magnetic_order": "none", "formation_energy_with_spin_orbit_eV_per_atom": -1.435, "band_gap_with_spin_orbit_eV": 2.24, "least_direct_gap_with_spin_orbit_eV": 2.49, "dimensions_of_bonding": 3, "is_polar": true, "nearest_neighbours_Å": {"Hg–O": 2.03, "Pb–O": 2.31, "Ba–O": 2.62, "Hg–I": 3.39}, "neighbours": {"Ba": "3 O (2 at 2.62 and 1 at 2.65 Å) and 5 I (1 at 3.50, 2 at 3.55 and 2 at 3.70 Å)", "Pb": "3 O (1 at 2.31 and 2 at 2.46 Å), 3 I (2 at 3.54 and 1 at 3.72 Å) and 3 Hg (1 at 3.67 and 2 at 3.74 Å) [2 more I at 3.99 Å]", "Hg": "2 O at 2.03 and 2.04 Å (179° apart) and 4 I (2 at 3.39 and 2 at 3.44 Å)", "O1": "1 Hg at 2.03 Å, 2 Pb at 2.46 Å and 1 Ba at 2.65 Å", "O2": "1 Hg at 2.04 Å, 1 Pb at 2.31 Å (Hg–O–Pb 115°) and 2 Ba at 2.62 Å", "I1": "2 Hg at 3.39 Å, 3 Pb (2 at 3.54 and 1 at 3.72 Å) and 2 Ba at 3.70 Å", "I2": "2 Hg at 3.44 Å and 3 Ba (1 at 3.50 and 2 at 3.55 Å)"}, "shortest_distances_of_other_pairs_Å": {"Ba–Hg": 3.87, "Ba–Pb": 3.91}, "lowest_mixture_of_other_formulas": [{"formula": "Ba2HgO2I2", "space_group": "C2/m", "share_of_atoms": 0.5, "formation_energy_eV_per_atom": -2.052, "structure_is_from": "Alexandria"}, {"formula": "Pb2HgO2I2", "space_group": "C2/m", "share_of_atoms": 0.5, "formation_energy_eV_per_atom": -0.907, "structure_is_from": "our own calculations"}], "energy_above_that_mixture_meV_per_atom": 1}, "structure": {"cell": {"a": 12.28, "b": 4.249, "c": 8.743, "beta": 123.39}, "sites": [["Ba", "2a", 0, 0, 0], ["Pb", "2a", 0.3866, 0, 0.562], ["Hg", "2a", 0.1844, 0, 0.7523], ["O", "2a", 0.0004, 0, 0.6968], ["O", "2a", 0.3706, 0, 0.8128], ["I", "2a", 0.6148, 0, 0.4078], ["I", "2a", 0.7647, 0, 0.1084]], "relaxed_in": "r²SCAN+rVV10", "before_relaxation": {"source": "a calculated one from the Open Quantum Materials Database", "space_group": "Cm", "cell": {"a": 12.448, "b": 4.265, "c": 8.684, "beta": 122.69}, "sites": [["Ba", "2a", 0, 0, 0], ["Pb", "2a", 0.3875, 0, 0.5558], ["Hg", "2a", 0.1858, 0, 0.7513], ["O", "2a", 0.0004, 0, 0.6908], ["O", "2a", 0.3726, 0, 0.8134], ["I", "2a", 0.6131, 0, 0.4066], ["I", "2a", 0.7642, 0, 0.1102]]}}, "notes_on_the_results": {"notes": ["Through its 3 O and 5 I, Ba shares faces with 2 Ba and 1 Hg, edges with 3 Pb and 3 Hg, and corners with 4 Ba, 4 Pb and 4 Hg. Through its 3 O and 3 I, Pb shares a face with 1 Hg, edges with 3 Ba, 2 Pb and 2 Hg, and corners with 4 Ba, 4 Pb (Pb–I–Pb 127°) and 2 Hg. Through its 2 O and 4 I, Hg shares faces with 1 Ba and 1 Pb, edges with 3 Ba, 2 Pb and 2 Hg, and corners with 4 Ba and 2 Pb.", "The formation energy is relative to bcc Ba, fcc Pb, solid Hg, O₂ molecules and solid I₂.", "No moments survive from a start with parallel spins.", "The band gap is indirect, from a point near k = (1, 0.08, −0.5) to the zone-boundary point k = (0, 0, 0.5). The least direct gap lies at the zone-boundary point k = (0, 0, 0.5). Here k is in the reciprocal axes of the conventional cell."], "on_the_method": {"known_error": "On compounds with a large volume per atom in our tests, it missed measured formation enthalpies by 0.06 eV per atom and volumes by 1.7% on average. Its competing phases and elements may have used any of our builds. Put on one zero, their energies agreed within 0.13 meV per atom in nine of ten, but about one magnetic run in fifty ended in another state."}}, "run_times": {"relaxation_and_ground_state": ["The learned potential PET-MAD, first guess at the structure, which DFT may not use (7 atoms): 17 s on 4 vCPUs (AMD EPYC).", "r²SCAN+rVV10 single point, 2 runs (7 atoms): 11 s (36 k-points) and 34 s (60 k-points, spin-polarised) on 4 vCPUs (Intel Xeon).", "r²SCAN+rVV10 relaxation (7 atoms, 60 k-points, 7 steps): 38 s on 4 vCPUs (Intel Xeon).", "r²SCAN+rVV10 relaxation (7 atoms, 200 k-points, 2 steps): 20 s on 16 vCPUs (Intel Xeon).", "r²SCAN+rVV10 single point with band energies (7 atoms, 60 k-points, bands at 107 k-points): 15 s on 16 vCPUs (Intel Xeon).", "r²SCAN+rVV10 single point with band energies (7 atoms, 60 k-points, bands at 35 k-points): 27 s on 4 vCPUs (Intel Xeon).", "r²SCAN+rVV10+SOC single point with band energies, 2 runs (7 atoms, 36 k-points): 20 s (bands at 13 k-points) and 30 s (with a search for the band edges over many further k-points) on 16 vCPUs (Intel Xeon).", "Together these used 31 vCPU-minutes."]}}